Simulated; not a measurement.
{"formula": "Ra2ScNpO6", "space_group": "Fm-3m", "property": "effective masses", "method": {"name": "r²SCAN without spin–orbit coupling or phonons, as the bare bands' conductivity masses, averaged over each edge's carriers at 300 K", "program": "The DFT code and BoltzTraP2 26.3.1"}, "notes": ["The distance to the next band is the least at one k-point, among the states within 0.1 eV of the edge.", "The masses are averaged over magnetic domains.", "The moments are held in their order, which a real crystal may have lost at 300 K. Another order, even of nearly the same energy, can halve or double a heavy mass.", "In reality an actinide's 5f bands are much changed by spin–orbit coupling and by correlation, which are left out, so the figures for any edge that is made of them are only a rough guide.", "The remaining notes are on the crystal's structure and ground state.", "Nearly all the compounds of Ra from which the hull is built are copies of like elements' compounds, so a missing competing phase is likelier than usual.", "A partly filled 5f shell has several states in r²SCAN, and a calculation can end in one that is up to 0.1 eV per atom above the lowest, with another gap and another ranking of the magnetic orders.", "The ground state's moments on neptunium are the spins alone, without the orbital moments that spin–orbit coupling brings. The real moments on neptunium, and their order, may be quite different, or they may vanish.", "r²SCAN puts the filled 5f levels of neptunium too high and the empty ones too low, so the real gap may be much wider than r²SCAN's, as it was by 1.5 to 2 eV in our tests of three dioxides.", "With spin–orbit coupling a gap in r²SCAN is usually too narrow, so it needn't be nearer the real one than the gap without.", "r²SCAN can choose the wrong magnetic order, or give one to a crystal that really has none."], "caution": "Some of these results are doubtful; see the notes after them.", "values": {"electron_mass_mₑ": 20, "electron_density_of_states_mass_mₑ": 21, "effective_density_of_conduction_states_at_300_K_per_cm3": 2.4e+21, "distance_to_the_next_conduction_band_of_its_spin_eV": 0.0, "hole_mass_mₑ": 5.1, "hole_density_of_states_mass_mₑ": 5.0, "effective_density_of_valence_states_at_300_K_per_cm3": 2.8e+20, "distance_to_the_next_valence_band_of_its_spin_eV": 0.65}, "structure": {"cell": {"a": 8.572}, "sites": [["Ra", "8c", 0.25, 0.25, 0.25], ["Sc", "4a", 0, 0, 0], ["Np", "4b", 0.5, 0.5, 0.5], ["O", "24e", 0.2491, 0, 0]], "relaxed_in": "r²SCAN", "starting_structure": "a guess, made by putting other elements into another crystal's structure, with its cell estimated from like compounds, by learned potentials and a fit to DFT's volumes"}, "ground_state": {"method": "r²SCAN", "program": "dft", "energy_above_hull_meV_per_atom": 0, "magnetic_order": "antiferromagnetic"}, "notes_on_the_results": {"notes": ["Two bands of one spin meet at the conduction bottom, to within 5 meV.", "The gap of these bands, 1.03 eV, is well under HSE06's, 2.98, so their edges may be other states than the real ones, or have other shapes.", "The magnetic cell is twice as large as the crystal's primitive cell. That folds the bands, so the next band can be the same one, brought from another wavevector.", "The remaining notes are on the crystal's structure and ground state.", "In its magnetic order, a distortion strains the crystal by up to 0.4%, which is averaged out in the structure that is given."], "on_the_method": {"known_error": "We have no test on magnets or on bands as narrow as its electrons' and holes', whose masses depend strongly on the functional, and whose real carriers often hop as small polarons."}}, "run_times": {"this_property": ["r²SCAN single point with band energies, 4 runs (20 atoms, 108 k-points, spin-polarised): from 29 s (bands at 28 k-points) to 2.3 min (bands at 320 k-points) on 16 vCPUs, summing to 4.7 min.", "BoltzTraP2, band interpolation and Boltzmann transport (20 atoms, 14 bands, 96 irreducible k-points): 5 s on 4 vCPUs (AMD EPYC).", "Together these used 75 vCPU-minutes."]}}